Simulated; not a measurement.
{"film": "amorphous InGaZnO₄ (cooled at 270 K/ps)", "defect": "one added H", "method": "Plane-wave PAW DFT in VASP 6.6.1, with the potentials In_d, Ga_d_GW, Zn, O and H, at 450 eV, in a periodic amorphous cell of about 72 metal atoms, made self-consistent at the one k-point (¼, ¼, ¼). Each run begins with a rough one in PBEsol, which in a charged cell gives a BRMIX warning, as it starts from neutral atoms. Every run is a single point at a structure that r²SCAN relaxed in our DFT code, in a cell that a learned potential had quenched. A defect's structure is a minimum from a search about one site. It needn't be the lowest there, nor its charge the stable one. The cell has one defect for about 100 O, and a uniform background cancels any charge. Its O are matched to the perfect film's by the least movement, which also names any vacant site, and a distance from the defect is from the nearest of that site and its H. r²SCAN and LAK are meta-GGAs, and HSE06 is a screened hybrid. A quadrupole coupling, as NMR sees it, is C_Q = eQV_zz/h, where V_zz is the largest principal value in size of the electric field gradient at the nucleus, with the atoms at rest and no spin. η is that tensor's asymmetry, from 0 to 1, and near 1 the sign of C_Q means little. Q is 2.85783 for ²H, −25.58 for ¹⁷O, 772 for ¹¹⁵In, 107 for ⁷¹Ga and 122 for ⁶⁷Zn, in mb (Pyykkö, Mol. Phys. 116, 1328, 2018), the last good to 8%. The cores are frozen, so their polarisation is left out. The atoms described are any H, any hydroxyl's O, the nearest metal to any H on metal and, where electrons are trapped, the nearby metal or pair of metals whose spheres gain most s electrons in r²SCAN. Beside an H, those must also match the metals that hold the electrons in our DFT code. If that leaves no O or no metal, the most changed one is added, which is that within 4 Å whose 1s level the defect moves most, up or down. In, Ga and Zn count as bonded to O within 2.65, 2.35 and 2.5 Å, and to H within 2.45, 2.2 and 2.25, and H to O within 1.3.", "film's_making": "The film is modelled by 8 cubic, periodic and stoichiometric cells of 168 atoms, with no surface and no hydrogen of their own. A learned potential cooled each from a melt, at 270 K/ps from 1,900 to 700 K, at no pressure. r²SCAN relaxed the cells to zero pressure, though a cube keeps a shear stress of about 1 GPa, and aged them: it put a vacancy (neutral, and +2) or a proton at each O, or a hydride beside each metal atom, relaxed, undid that and relaxed again, and kept any form that was over 0.04 eV lower with no O–O or metal–metal bond. A wider search can still find lower ones. A sputtered or ALD film isn't made so, and its structure may differ.", "known_errors": "Against PySCF's r²SCAN with all electrons in 11 small molecules, the gradients at In, Ga and Zn were on average 10 to 12% too small with the usual potentials, and 2 to 4% with semicore ones, which free the next s and p shells. With either they were about 4% too small at O, and 3% too large at H. In four cells of amorphous InGaZnO₄, semicore potentials raised In's by 10%, Ga's by 9% and Zn's by 4%. No value here is corrected for that. In five defects' cells with the usual potentials, a cutoff of 600 eV or four k-points moved an element's in r²SCAN by under 1% on average. No larger cell was tried, and no second code has repeated a film.", "lab_check": "Against seven measured couplings of Zn, Ga and O in crystalline oxides and hydroxides, r²SCAN's median miss was 20%, which misses our bar of 15%, LAK's 20% and HSE06's 18%. r²SCAN's were 20 to 26% too small at three Ga, 43% at the one Zn, and up to 17% too large at three O. With semicore potentials, which we tried afterwards, its median miss was 18%. We found none at In or H, or in a film.", "series": "Quadrupole couplings: added H atoms in amorphous InGaZnO₄ (cooled at 270 K/ps)", "cell": {"name": "cell 1, site 118", "atoms_with_no_defect": "In24 Ga24 Zn24 O96", "side_Å": 13.06, "film's_density_g/cm³": 5.75}, "charge": "+1", "hydrogen_is": "a hydroxyl", "atoms_within_4_Å_of_the_defect_or_described_below,_by_their_numbers_in_this_cell,_xyz_in_Å": "H 168: 0.00 0.00 0.00; O 132: 0.43 0.73 -0.49; O 163: -1.60 -0.47 1.14; Zn 60: -1.13 -2.23 0.53; O 126: 0.86 -2.49 -0.09; Ga 39: 2.31 0.59 -1.22; In 13: -0.09 2.66 0.48; Zn 49: -0.36 1.50 -2.23; Zn 57: -2.81 0.02 -0.42; O 118: 2.97 0.14 0.41; O 130: 1.58 -0.90 2.40; O 133: -0.42 1.82 2.37; O 144: -2.19 0.82 -1.99; Ga 28: -1.59 0.46 2.72; O 85: 1.97 -0.71 -2.51; In 17: 2.24 1.15 2.13; In 9: 2.72 -1.98 0.89; O 142: -0.88 3.17 -1.29; O 122: 1.99 2.86 0.78; O 98: -2.90 -1.99 -0.63; O 160: 1.89 1.95 -2.39; In 21: 1.52 -2.82 -2.14", "nuclei": [{"nucleus": "²H of atom 168", "is": "a hydroxyl's H", "neighbours_(and_how_many_O_each_metal_has)": "nearest O at 0.974 and 2.02 Å; its O has Ga at 2.02 Å (5 O), Zn at 2.07 Å (5 O), In at 2.23 Å (5 O)", "C_Q_MHz": {"r²SCAN": 0.271, "LAK": 0.271, "HSE06": 0.273}, "η": {"r²SCAN": 0.0, "LAK": 0.0, "HSE06": 0.0}}, {"nucleus": "¹⁷O of atom 132", "is": "a hydroxyl's O", "neighbours_(and_how_many_O_each_metal_has)": "Ga at 2.02 Å (5 O), Zn at 2.07 Å (5 O), In at 2.23 Å (5 O); H at 0.974 Å", "from_the_defect_Å": 0.97, "in_the_perfect_film": "Ga at 1.83 Å (4 O), Zn at 1.93 Å (4 O), In at 2.10 Å (5 O)", "moved_from_there_Å": 0.2, "in_the_perfect_film_in_r²SCAN": {"C_Q_MHz": -2.39, "η": 0.93}, "C_Q_MHz": {"r²SCAN": -6.04, "LAK": -6.25, "HSE06": -6.08}, "η": {"r²SCAN": 0.4, "LAK": 0.36, "HSE06": 0.42}}, {"nucleus": "⁷¹Ga of atom 39", "is": "the most changed metal within 4 Å", "neighbours": "O at 1.82, 1.84, 1.86, 2.02 and 2.24 Å; nearest metal Zn at 2.99 Å", "from_the_defect_Å": 2.67, "in_the_perfect_film": "O at 1.83, 1.83, 1.86 and 1.86 Å; nearest metal Zn at 2.89 Å", "moved_from_there_Å": 0.35, "in_the_perfect_film_in_r²SCAN": {"C_Q_MHz": 15.8, "η": 0.56}, "C_Q_MHz": {"r²SCAN": -28.1, "LAK": -28.6, "HSE06": -29.3}, "η": {"r²SCAN": 0.71, "LAK": 0.73, "HSE06": 0.71}}], "other_atoms_within_4_Å": {"columns": "the atom (and its neighbours), its distance from the defect in Å, C_Q in MHz in the perfect film in r²SCAN, the same here in r²SCAN, LAK and HSE06, and η here in r²SCAN", "rows": ["O 163 (GaZn2) 2.02 4.99 4.58 4.33 4.71 0.69", "Zn 60 (4 O) 2.55 -31.0 -35.4 -35.7 -37.1 0.89", "O 126 (In2GaZn) 2.64 -0.90 -0.72 0.66 -0.77 0.99", "In 13 (5 O) 2.70 -209 -316 -313 -340 0.12", "Zn 49 (5 O, was 4 O) 2.71 25.8 22.8 23.0 23.0 0.81", "Zn 57 (4 O) 2.84 21.8 21.5 22.0 22.1 0.56", "O 118 (In2GaZn) 3.00 -2.66 -2.56 -2.50 -2.63 0.63", "O 130 (In2Ga) 3.01 5.88 5.67 5.21 5.95 0.21", "O 133 (InGa2) 3.02 4.77 4.37 4.04 4.55 0.10", "O 144 (GaZn2) 3.07 -4.95 5.22 4.85 5.38 0.82", "Ga 28 (4 O) 3.18 -7.9 -6.6 -6.7 -7.0 0.69", "O 85 (In3Ga) 3.27 1.80 2.34 2.19 2.40 0.50", "In 17 (5 O) 3.29 -144 -176 -174 -184 0.64", "In 9 (6 O) 3.48 157 156 152 167 0.18", "O 142 (InZn2, was InZn3) 3.53 1.87 4.26 3.96 4.45 0.79", "O 122 (In3) 3.57 4.05 4.02 3.80 4.20 0.77", "O 98 (GaZn3) 3.58 -4.43 -4.21 -4.11 -4.33 0.38", "O 160 (InGa2Zn, was InGa2) 3.62 4.63 -3.52 -3.35 -3.68 0.79", "In 21 (6 O) 3.85 151 148 146 158 0.98"]}, "run_times": ["r²SCAN ground state, with core levels and field gradients, in VASP, 2 runs (168 to 169 atoms): 686 to 793 s each on 16 vCPUs (AMD EPYC, Intel Xeon).", "LAK ground state, with core levels and field gradients, in VASP (169 atoms): 1,034 s on 16 vCPUs (AMD EPYC).", "HSE06 ground state, with core levels and field gradients, in VASP (169 atoms): 3,484 s on 16 vCPUs (Intel Xeon)."]}